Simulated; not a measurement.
{"formula": "K2P3", "space_group": "Fmmm", "property": "dielectric response", "method": {"name": "r²SCAN perturbation theory for the field, and r²SCAN+rVV10 finite displacements for the vibrations, at 0 K", "program": "dft", "known_error": "In our tests against measurements, in r²SCAN, electronic permittivities of main-group and closed-shell compounds were typically 4% too high (65 crystals), and static ones under 20 were 4% off (85, mostly measured at room temperature)."}, "notes": ["In our tests on crystals that have gaps under 1.5 eV and no Pb or Bi, the electronic permittivity was up to 40% off.", "The indices and the reflectance, at normal incidence, hold well below the gap and above the vibrations, and the polarisability is by Clausius and Mossotti's relation. A single permittivity is a mean over directions, and the single index and the reflectance follow from the mean electronic permittivity. The principal indices are listed lowest first, and the birefringence is their spread.", "Tensors have x along a and y in the plane of a and b, and a Born tensor is that of the atom at its site's listed position, with a row for each direction of the field. An element's sites are numbered in the structure's order.", "The listed frequencies are harmonic, at Γ and transverse, with each degenerate set given once. Stability away from Γ wasn't calculated."], "caution": "Some of these results are doubtful; see the notes after them.", "values": {"static_permittivity": 7.27, "electronic_permittivity": 4.68, "ionic_permittivity": 2.6, "refractive_index": 2.16, "principal_refractive_indices": [1.912, 2.246, 2.308], "birefringence": 0.396, "reflectance_below_the_gap": 0.135, "electronic_polarisability_Å3_per_formula_unit": 18.4, "static_permittivity_tensor": [[8.24, 0, 0], [0, 5.61, 0], [0, 0, 7.98]], "electronic_permittivity_tensor": [[5.33, 0, 0], [0, 3.66, 0], [0, 0, 5.04]], "born_charges_e": [{"site": "K1", "mean": 1.3, "tensor": [[0.99, 0, 0], [0, 1.16, 0], [0, 0, 1.74]]}, {"site": "K2", "mean": 0.98, "tensor": [[1.19, 0, 0], [0, 1.36, 0], [0, 0, 0.39]]}, {"site": "P1", "mean": -0.69, "tensor": [[0.2, 0, 0], [0, -0.9, 0], [0, 0, -1.39]]}, {"site": "P2", "mean": -0.79, "tensor": [[-1.19, 0, 0.78], [0, -0.81, 0], [0.67, 0, -0.37]]}], "infrared_active_frequencies_cm-1": [86, 108, 118, 131, 143, 166, 175, 370, 384, 390, 505], "permittivity_that_each_adds": [0.42, 0.07, 0.14, 0.8, 0.49, 0.28, 0.3, 0.0, 0.06, 0.04, 0.0], "other_optical_frequencies_cm-1": [58, 74, 86, 88, 98, 105, 109, 140, 142, 171, 178, 206, 210, 356, 515, 519], "highest_polar_longitudinal_frequency_cm-1": 505}, "structure": {"cell": {"a": 8.528, "b": 9.277, "c": 14.135}, "sites": [["K", "8f", 0.25, 0.25, 0.25], ["K", "8h", 0, 0.2275, 0], ["P", "8i", 0, 0, 0.3466], ["P", "16n", 0.2184, 0, 0.4238]], "relaxed_in": "r²SCAN+rVV10", "starting_structure": "a calculated one from the Materials Project"}, "ground_state": {"method": "r²SCAN+rVV10", "program": "dft", "energy_above_hull_meV_per_atom": 0, "magnetic_order": "none"}, "notes_on_the_results": {"notes": ["The least direct gap is only 0.87 eV in r²SCAN+rVV10, whose gaps are usually too narrow, so the electronic permittivity and the figures that grow with it may be too large. In our tests r²SCAN's ε∞ was 7% above measurement in GaAs, but 29% in Cu₂O, whose band edge has d states.", "Of the 2.60 that the ions add to the mean permittivity, 0.80 comes from the vibration at 131 cm⁻¹ (kinetic energy 78% K and 22% P), 0.49 from that at 143 cm⁻¹ (67% K and 33% P) and 0.42 from that at 86 cm⁻¹ (88% K and 12% P). The polar vibrations' mean frequency, weighted by what each adds and taken over inverse squares, is 126 cm⁻¹.", "The lowest optical vibration's kinetic energy is 93% P, and the highest one's 100% P.", "The structure's symmetry forbids piezoelectricity.", "The remaining notes are on the crystal's structure and ground state.", "At its size, the gap in r²SCAN+rVV10 is typically 20 to 40% too narrow, by our tests, and can be under half the real one."]}, "run_times": {"this_property": ["r²SCAN+rVV10 finite-difference Γ-point phonons with their ground state (10 atoms, 75 k-points): 46 s on 16 vCPUs (Intel Xeon).", "r²SCAN DFPT permittivity and Born charges with their ground state (10 atoms, 75 k-points, further k-points of its own for the field's response): 20 s on 16 vCPUs (AMD EPYC).", "Together these used 18 vCPU-minutes."]}}